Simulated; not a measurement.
{"defect": "interstitial Ga", "place": "2.3 Å into the amorphous SiO₂ from interface 2, amorphous InGaZnO₄ over amorphous SiO₂", "stack": "amorphous SiO₂ on amorphous InGaZnO₄ (model 2)", "series": ["interstitial Ga in a stack of amorphous SiO₂ on amorphous InGaZnO₄ (model 2), by its depth at interface 2, amorphous InGaZnO₄ over amorphous SiO₂"], "model": "The clean cell has 245 atoms and is 11.0 × 11.0 Å in the plane. It repeats 14 Å of amorphous InGaZnO₄ and 13 Å of amorphous SiO₂, with no vacuum. The periodic stack has 14 Å of amorphous InGaZnO₄ and 13 Å of amorphous SiO₂, with two abrupt interfaces and no hydrogen. Both glasses were melted and quenched together, with walls to keep their cations from mixing, on the learned potential NEP89, and then annealed on the learned potential PET-MAD, while a restraint kept the layers from polarising along the normal. This one was chosen from 8 that r²SCAN relaxed, by their energies, gaps, built-in fields and odd coordinations. r²SCAN aged it by keeping whichever of 280 local disturbances lowered it, and relaxed its atoms and its period at a fixed area. It is one model of many possible local structures.", "method": "Plane-wave PAW DFT in our DFT code, with waves that fade out about a cutoff of 510 eV and end at 561, the one k-point (¼, ¼, ¼) and 0.01 eV of Gaussian smearing. The meta-GGA r²SCAN and the screened hybrid HSE06 each relaxed all the atoms, at a fixed lattice. The learned potential PET-MAD, which knows no charge, relaxed 82 starts near this site and proposed 32 forms. Rough neutral single points, and then the relaxed states' orbitals, suggested which charges could be stable with the Fermi level between about -0.8 and 4.2 eV on HSE06's scale below. No charge past ±4 was tried, nor past ±2 in a cell that differs from the clean one only by an O atom or an added H. r²SCAN relaxed the likeliest forms, and some that were built by rule, with the charge +3, +2, +1 or 0. In each charge that it held, it also relaxed any new form among the lowest two that another learned potential found from those forms and 32 or more distortions. That search had two rounds, whose starts and forms are counted together, repeats included. The second had more and other distortions, and handed up to twice as many forms to r²SCAN. HSE06 relaxed the lowest of them and further starts, with the charge +3, +2 or +1. Each charge's lowest state was then solved again, in every functional, with a free spin and a search for lower electronic states. A charge counts only if it stays at the defect. Its periodic images are removed by this study's own solution of Komsa and Pasquarello's model, with a Gaussian charge and a fitted dipole between layers of calculated permittivity, lined up at the far atoms. As a check, HSE06 relaxed each state again in a cell of twice the area, without that search. A layer's band edges are calculated apart, in the same functional on a k-mesh, and lined up by the potential at its inner atoms. They are the bulk material's, and lack a thin layer's confinement, though a monolayer's are those of the lone sheet. A crystal's have r²SCAN's shift from spin–orbit coupling, which nothing else has, and a glass's lie in the tails of its bands. No energy has vibrations or temperature.", "known_errors": "Against 10 measured levels of dangling bonds at Si and SiC under SiO₂, HSE06 was 0.58 eV off on average (28% of the gap). That failed our check, as it did no better between like cases than predicting no change. On Si its +1/0 levels were on average 0.31 eV too low (28%), and its 0/−1 levels 0.13 eV too high (12%). Against 46 measured levels of main-group defects in bulk crystals, placed in the middle of such stacks' channels, HSE06 gave a value for 43, and was 0.13 eV off on average (7% of the gap). That missed our marks, but beat predicting no change between like cases. Against 24 measured levels of transition metals placed likewise, HSE06 was 0.18 eV off on average (13% of the gap). That passed our check. Against 9 measured levels in insulators, which are less surely assigned, HSE06 gave a value for 7, and was 0.54 eV off on average (8% of the insulator's calculated gap), mostly too low. That missed our marks, but beat predicting no change between like cases. Against 36 measured valence offsets at insulators, HSE06 was 0.73 eV off on average (36% of their size), mostly too low. That missed our marks, but beat predicting no change between like cases. HSE06's isotropic hyperfine couplings were a median of 22% from 9 measured ones. That missed our marks, but beat predicting no change between like cases. This stack's HSE06 barrier for holes from amorphous InGaZnO₄ into amorphous SiO₂, as a mean over its interfaces, is 0.48 eV (30%) under one laboratory's measurement. A 4×4 k-mesh moved r²SCAN's formation energies of seven defects by up to 0.03 eV (about 1%) in a stack on Si that is 12 Å wide, and a Si vacancy's by 0.18 eV (about 5%) in one of 11 Å. The search for forms had one round unless the method says two, and it can miss a lower one, above all in a glass. After one round, a harder search put some charge over 0.1 eV lower in r²SCAN in 18 of 70 random defects, by 0.55 eV on average (19% of those formation energies) and up to 1.3. After two, a third round did so in 8 of 50 others, by 0.47 eV on average (23% of those formation energies) and up to 1.0. A state with fewer than two unpaired electrons had our DFT code's light search for lower electronic states, and its standard one lowered none of 180 such states. In 139 defects, VASP's r²SCAN levels on the same structures differed by 0.02 eV on average (0.8% of the first layer's HSE06 gap).", "notes": ["In charge +1 the atoms ended in different forms in HSE06 and r²SCAN, so part of their difference is one of structure.", "A cell of twice the area moves HSE06's energy of charge +3 by +0.19 eV, so the values aren't converged to better than that.", "The defect may have further levels in its own layer's wider gap, since a charge whose orbital lies in the bands of amorphous InGaZnO₄ can't be kept on it here.", "In charge +3 it lies 1.2 Å into the amorphous InGaZnO₄ from interface 2, amorphous InGaZnO₄ over amorphous SiO₂.", "In charge +2 it lies 0.1 Å into the amorphous InGaZnO₄ from interface 2, amorphous InGaZnO₄ over amorphous SiO₂.", "At a level outside the gap of amorphous InGaZnO₄, one of the two charges would in time give its carrier to those bands. It stays at the defect here, since this thin cell's gap is wider or its own atoms hold it."], "conventions": "Edges, levels and orbitals count from each functional's own valence edge of amorphous InGaZnO₄, where that layer comes nearest to the defect. A formation energy has the Fermi level there, and exchanges atoms with α-Ga. A solid element has its r²SCAN structure, a dense k-mesh, and no spin unless it's Cr, Mn, Fe, Co or Ni. A hybrid's energy for a metal is a doubtful zero, as the program often warned there of an unstable state, and its search lowered Co and Ni by 0.1 to 0.3 eV an atom. Atoms keep their numbers in the clean stack. The near atoms' places count from the defect's centre, with z across the layers. Each is at its periodic image nearest that, so a bond may cross the cell's edge. An IAO charge is an atom's charge in our DFT code's intrinsic atomic orbitals. A distortion includes any shift of whole layers against each other, which so small a cell can exaggerate.", "band_edges_eV": {"HSE06": {"amorphous InGaZnO₄": {"valence": 0.0, "conduction": 2.62}, "amorphous SiO₂": {"valence": -0.85, "conduction": 6.62}}, "HISS": {"amorphous InGaZnO₄": {"valence": 0.0, "conduction": 3.55}, "amorphous SiO₂": {"valence": -1.0, "conduction": 7.54}}, "TASK": {"amorphous InGaZnO₄": {"valence": 0.0, "conduction": 2.47}, "amorphous SiO₂": {"valence": -1.07, "conduction": 7.43}}, "r²SCAN": {"amorphous InGaZnO₄": {"valence": 0.0, "conduction": 1.51}, "amorphous SiO₂": {"valence": -0.83, "conduction": 5.53}}}, "lowest held charges as the Fermi level rises through the gap of amorphous InGaZnO₄": {"HSE06": ["+3", "+1"], "HISS": ["+3", "+1"], "TASK": ["+3", "+1"], "r²SCAN": ["+3", "+1"]}, "charge_transition_levels": [{"charges": "+3/+2", "eV": {"HSE06": 2.83, "HISS": 3.4, "TASK": 1.77, "r²SCAN": 1.86}, "against amorphous InGaZnO₄": {"over the conduction edge": ["HSE06", "r²SCAN"], "in the gap": ["HISS", "TASK"]}, "in_HSE06": {"both_charges_can_be_the_lowest": false, "mass_weighted_distortion_angstrom_root_u": 16.8, "note": "The two charges differ in their bonds, so the distortion and any relaxation energy include that rebonding, which may have a barrier.", "from the edges of amorphous InGaZnO₄, eV": {"over_valence": 2.83, "under_conduction": -0.21}, "from the edges of amorphous SiO₂, eV": {"over_valence": 3.69, "under_conduction": 3.79}, "at the fixed atoms of charge +2": {"vertical_level_eV": 0.28, "relaxation_energy_eV": 2.55}, "eV in a cell of twice the area": 2.77}}, {"charges": "+3/+1", "eV": {"HSE06": 2.31, "HISS": 2.82, "TASK": 1.52, "r²SCAN": 1.44}, "against amorphous InGaZnO₄": {"in the gap": ["HSE06", "HISS", "TASK", "r²SCAN"]}, "in_HSE06": {"both_charges_can_be_the_lowest": true, "mass_weighted_distortion_angstrom_root_u": 33.9, "note": "The two charges differ in their bonds, so the distortion and any relaxation energy include that rebonding, which may have a barrier.", "from the edges of amorphous InGaZnO₄, eV": {"over_valence": 2.31, "under_conduction": 0.32}, "from the edges of amorphous SiO₂, eV": {"over_valence": 3.16, "under_conduction": 4.31}, "eV in a cell of twice the area": 2.21}}, {"charges": "+2/+1", "eV": {"HSE06": 1.78, "HISS": 2.23, "TASK": 1.28, "r²SCAN": 1.01}, "against amorphous InGaZnO₄": {"in the gap": ["HSE06", "HISS", "TASK", "r²SCAN"]}, "in_HSE06": {"both_charges_can_be_the_lowest": false, "mass_weighted_distortion_angstrom_root_u": 22.6, "note": "The two charges differ in their bonds, so the distortion and any relaxation energy include that rebonding, which may have a barrier.", "from the edges of amorphous InGaZnO₄, eV": {"over_valence": 1.78, "under_conduction": 0.84}, "from the edges of amorphous SiO₂, eV": {"over_valence": 2.63, "under_conduction": 4.84}, "eV in a cell of twice the area": 1.64}}], "U = E(q+1) + E(q−1) − 2E(q), in eV, by q": {"+2": {"HSE06": -1.05, "HISS": -1.17, "TASK": -0.49, "r²SCAN": -0.85}}, "charges_tried_and_not_held": {"r²SCAN": {"0": "an electron lay in the stack's own empty states, wholly or in part"}}, "agreement_of_the_functionals": {"formation_energies_of_one_sign": "3 of 3"}, "run_times": ["r²SCAN relaxation in our DFT code, 29 runs (245 to 246 atoms): 64 to 1,540 s each on 16 vCPUs (AMD EPYC, AMD EPYC 9755, Intel Xeon, Intel Xeon 6975P-C).", "search of the defect's forms with the learned potential PET-MAD, 2 runs (246 atoms): 485 to 497 s each on 16 vCPUs (AMD EPYC).", "r²SCAN single point with a search for lower states in our DFT code, 4 runs (245 to 246 atoms): 119 to 422 s each on 16 vCPUs (AMD EPYC, Intel Xeon).", "r²SCAN rough single points on the proposed forms in our DFT code, 8 runs (246 atoms): 105 to 209 s each on 16 vCPUs (AMD EPYC, AMD EPYC 9755, Intel Xeon, Intel Xeon 6975P-C).", "relaxations with a learned potential, and not DFT, 6 runs (246 atoms): 8 to 16 s each on one shared H100.", "HSE06 relaxation in our DFT code, 3 runs (245 to 246 atoms): 499 to 851 s each on 16 vCPUs (AMD EPYC, Intel Xeon).", "HSE06 single point with a search for lower states in our DFT code (245 atoms): 36 s on one H200.", "HSE06 relaxation in our DFT code, 2 runs (246 atoms): 547 to 699 s each on 32 vCPUs (AMD EPYC).", "HSE06 single point with a search for lower states in our DFT code, 6 runs (246 atoms): 753 to 12,299 s each on 32 vCPUs (AMD EPYC, Intel Xeon).", "HISS single point with a search for lower states in our DFT code, 3 runs (246 atoms): 627 to 922 s each on 32 vCPUs (AMD EPYC).", "HISS single point with a search for lower states in our DFT code (245 atoms): 61 s on one H200.", "TASK single point with a search for lower states in our DFT code, 4 runs (245 to 246 atoms): 170 to 736 s each on 16 vCPUs (AMD EPYC, Intel Xeon).", "HSE06 relaxation in our DFT code (490 atoms): 28 s on one H200.", "HSE06 relaxation in our DFT code, 3 runs (491 atoms): 45 to 101 s each on one H100."]}